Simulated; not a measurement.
{"formula": "Ba3Y3ScTe8", "space_group": "R-3m", "property": "relaxed structure and formation energy", "method": {"name": "r²SCAN+rVV10", "program": "dft"}, "notes": ["A learned potential took the relaxation's first steps, and DFT finished it. No distortion of lower symmetry was looked for, except any that an order of spins or orbitals brings, so the crystal may be unstable against one.", "The values with spin–orbit coupling rest on a further run, with no atom moved. All the others leave it out.", "The hull is built from a list of measured and predicted phases of these elements, in the same method. Most of those were relaxed by a learned potential and then loosely by DFT, which in a few left the potential's cell as it was.", "In our tests the cohesive energies of 22 transition metals missed by 0.4 eV per atom on average, and a compound carries its elements' errors in proportion.", "The states at the Fermi level are averaged over about 0.1 eV.", "A label such as Te1 counts that element's sites, in the structure's order.", "The formation energy is relative to bcc Ba, hcp Y (ferromagnetic in r²SCAN+rVV10, unlike the real metal; the moments lower that metal by about 40 meV per Y atom), hcp Sc (ferromagnetic in r²SCAN+rVV10, unlike the real metal; the moments lower that metal by about 40 meV per Sc atom) and trigonal Te.", "Our list of phases has no other structure of this formula, so none was compared."], "structure": {"cell": {"a": 8.88, "c": 23.805}, "sites": [["Ba", "9d", 0.5, 0, 0.5], ["Y", "9e", 0.5, 0, 0], ["Sc", "3a", 0, 0, 0], ["Te", "6c", 0, 0, 0.2608], ["Te", "18h", 0.1639, 0.8361, 0.0705]], "relaxed_in": "r²SCAN+rVV10", "before_relaxation": {"source": "a calculated one from the Alexandria database", "space_group": "R-3m", "cell": {"a": 8.95, "c": 24.023}, "sites": [["Ba", "9d", 0.5, 0, 0.5], ["Y", "9e", 0.5, 0, 0], ["Sc", "3a", 0, 0, 0], ["Te", "6c", 0, 0, 0.2611], ["Te", "18h", 0.1633, 0.8367, 0.0699]]}}, "values": {"formation_energy_eV_per_atom": -1.771, "energy_above_hull_meV_per_atom": 50, "cohesive_energy_eV_per_atom": 4.7, "band_gap_eV": 0.0, "states_at_fermi_level_per_eV_per_atom": 0.34, "unenhanced_sommerfeld_coefficient_mJ_per_K2_per_mol_of_atoms": 0.8, "density_g_per_cm3": 5.35, "volume_Å3_per_atom": 36.12, "magnetic_order": "none", "formation_energy_with_spin_orbit_eV_per_atom": -1.763, "band_gap_with_spin_orbit_eV": 0.0, "states_at_fermi_level_with_spin_orbit_per_eV_per_atom": 0.34, "dimensions_of_bonding": 3, "is_polar": false, "nearest_neighbours_Å": {"Sc–Te": 3.03, "Y–Te": 3.08, "Ba–Te": 3.41}, "neighbours": {"Ba": "6 Te (2 at 3.41 and 4 at 3.42 Å) [BaTe₆ octahedron, angles 79 to 101°]", "Y": "6 Te (4 at 3.08 and 2 at 3.09 Å) [YTe₆ octahedron, angles 86 to 94°]", "Sc": "6 Te at 3.03 Å [ScTe₆ octahedron]", "Te1": "3 Y at 3.09 Å and 3 Ba at 3.41 Å", "Te2": "1 Sc at 3.03 Å, 2 Y at 3.08 Å and 2 Ba at 3.42 Å"}, "lowest_mixture_of_other_formulas": [{"formula": "BaTe", "space_group": "Fm-3m", "share_of_atoms": 0.311, "formation_energy_eV_per_atom": -2.114, "structure_is_from": "the Materials Project"}, {"formula": "BaY2Te4", "space_group": "Pnma", "share_of_atoms": 0.311, "formation_energy_eV_per_atom": -1.85, "structure_is_from": "the Materials Project"}, {"formula": "Y5Te6", "space_group": "C2/m", "share_of_atoms": 0.244, "formation_energy_eV_per_atom": -1.663, "structure_is_from": "Alexandria"}, {"formula": "ScTe", "space_group": "P6_3/mmc", "share_of_atoms": 0.133, "formation_energy_eV_per_atom": -1.363, "structure_is_from": "the Materials Project"}], "energy_above_that_mixture_meV_per_atom": 50}, "notes_on_the_results": {"notes": ["Through its 6 Te, Ba shares edges with 4 Ba, 4 Y and 2 Sc, and corners with 6 Y. Through its 6 Te, Y shares edges with 4 Ba, 4 Y and 2 Sc, and corners with 6 Ba. Through its 6 Te, Sc shares edges with 6 Ba and 6 Y.", "No lower state came from starting with parallel spins. The first, coarse run had moments, which died in the relaxation.", "Its Fermi level lies about 0.8 eV above a gap of about 1.1 eV, with 2 electrons between them for every 15 atoms."], "on_the_method": {"known_error": "On compounds with a large volume per atom in our tests, it missed measured formation enthalpies by 0.06 eV per atom and volumes by 1.7% on average. Its competing phases and elements may have used any of our builds. Put on one zero, their energies agreed within 0.13 meV per atom in nine of ten, but about one magnetic run in fifty ended in another state."}}, "run_times": {"relaxation_and_ground_state": ["The learned potential PET-MAD, first guess at the structure, which DFT may not use (15 atoms): 11 s on 4 vCPUs (Intel Xeon).", "r²SCAN+rVV10 single point, 2 runs (15 atoms): 12 s (16 k-points, spin-polarised) and 19 s (4×4×4 k-mesh, light settings) on 4 vCPUs (AMD EPYC).", "r²SCAN+rVV10 single point, 2 runs (15 atoms, 4×4×4 k-mesh, spin-polarised, light settings): 8 to 11 s each on 16 vCPUs (AMD EPYC).", "r²SCAN+rVV10 relaxation, 3 runs (15 atoms): from 13 s (6×6×6 k-mesh, 2 steps) to 39 s (108 k-points, spin-polarised, 6 steps) on 16 vCPUs (AMD EPYC), summing to 79 s.", "r²SCAN+rVV10 single point with band energies (15 atoms, 108 k-points, bands at 60 k-points): 20 s on 16 vCPUs (AMD EPYC).", "r²SCAN+rVV10 single point with density of states (15 atoms, 50 k-points, 400-point k-mesh for the density of states): 15 s on 16 vCPUs (AMD EPYC).", "r²SCAN+rVV10+SOC single point with density of states (15 atoms, 50 k-points, 400-point k-mesh for the density of states): 39 s on 16 vCPUs (AMD EPYC).", "Together these used 49 vCPU-minutes."]}}